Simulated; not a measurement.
{"formula": "KH7C3O3", "space_group": "C2/m", "property": "electronic permittivity and Born charges", "method": {"name": "HSE06 perturbation theory, with the ions held, on the structure from r²SCAN+rVV10", "program": "dft", "known_error": "In our tests of HSE06 on 19 crystals without moments, the electronic permittivity was typically 2% from the measured one, and at worst 35% too low, but no tested crystal was molecular or hydrogen-bonded."}, "notes": ["The indices and the reflectance, at normal incidence, hold well below the gap and above the vibrations, and the polarisability is by Clausius and Mossotti's relation. A single permittivity is a mean over directions, and the single index and the reflectance follow from the mean electronic permittivity. The principal indices are listed lowest first, and the birefringence is their spread.", "Tensors have x along a and y in the plane of a and b, and a Born tensor is that of the atom at its site's listed position, with a row for each direction of the field. An element's sites are numbered in the structure's order.", "The structure's stability wasn't tested in HSE06.", "The remaining notes are on the crystal's structure and ground state.", "The gap in r²SCAN+rVV10 is typically 20 to 30% too narrow, by our tests."], "structure": {"cell": {"a": 7.339, "b": 7.347, "c": 8.872, "beta": 92.93}, "sites": [["K", "4i", 0.213, 0, 0.4367], ["H", "4i", 0.3718, 0, 0.9247], ["H", "8j", 0.0129, 0.3215, 0.6821], ["H", "8j", 0.0893, 0.1648, 0.9035], ["H", "8j", 0.2249, 0.2107, 0.1624], ["C", "4i", 0.2988, 0, 0.8116], ["C", "8j", 0.1834, 0.1732, 0.8108], ["O", "4i", 0.4205, 0, 0.6956], ["O", "8j", 0.0863, 0.2022, 0.6709]], "relaxed_in": "r²SCAN+rVV10", "starting_structure": "a measured one from the Crystallography Open Database"}, "values": {"electronic_permittivity": 2.43, "refractive_index": 1.56, "principal_refractive_indices": [1.547, 1.563, 1.569], "birefringence": 0.022, "reflectance_below_the_gap": 0.048, "electronic_polarisability_Å3_per_formula_unit": 9.21, "electronic_permittivity_tensor": [[2.43, 0, -0.02], [0, 2.46, 0], [-0.02, 0, 2.4]], "born_charges_e": [{"site": "K", "mean": 1.21, "tensor": [[1.18, 0, -0.03], [0, 1.16, 0], [0, 0, 1.3]]}, {"site": "H1", "mean": -0.14, "tensor": [[-0.06, 0, -0.03], [0, 0, 0], [-0.11, 0, -0.35]]}, {"site": "H2", "mean": 0.85, "tensor": [[0.84, -0.86, -0.12], [-0.72, 1.49, 0.11], [-0.07, 0.05, 0.23]]}, {"site": "H3", "mean": -0.1, "tensor": [[-0.13, -0.02, 0.1], [0.03, 0.04, 0.03], [0.19, 0.06, -0.21]]}, {"site": "H4", "mean": -0.11, "tensor": [[-0.08, -0.18, -0.09], [-0.14, -0.23, 0.01], [-0.11, -0.08, -0.02]]}, {"site": "C1", "mean": 0.67, "tensor": [[0.82, 0, -0.44], [0, 0.3, 0], [-0.47, 0, 0.88]]}, {"site": "C2", "mean": 0.59, "tensor": [[0.53, 0.08, 0.39], [-0.04, 0.35, -0.2], [0.34, -0.22, 0.89]]}, {"site": "O1", "mean": -1.6, "tensor": [[-1.71, 0, 0.52], [0, -1.87, 0], [0.44, 0, -1.22]]}, {"site": "O2", "mean": -1.31, "tensor": [[-1.28, 0.53, -0.29], [0.51, -1.45, 0.14], [-0.28, 0.11, -1.21]]}]}, "ground_state": {"method": "r²SCAN+rVV10", "program": "dft", "energy_above_hull_meV_per_atom": 167, "magnetic_order": "none"}, "notes_on_the_results": {"notes": ["Light that passes straight through the layers has indices of 1.560 and 1.569, which differ by 0.009."]}, "run_times": {"this_property": ["HSE06 single point (28 atoms, 16 k-points): 9 s on 16 vCPUs (AMD EPYC).", "HSE06 DFPT permittivity and Born charges with their ground state (28 atoms, 16 k-points, further k-points of its own for the field's response): 50 s on 16 vCPUs (AMD EPYC).", "Together these used 16 vCPU-minutes."]}}